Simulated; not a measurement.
{"formula": "Ba2CuSbO6", "space_group": "I4/mmm", "property": "relaxed structure and formation energy", "method": {"name": "r²SCAN", "program": "dft", "known_error": "On oxides and halides in our tests, it missed measured formation enthalpies by 0.07 eV per atom and volumes by 1% on average. Its competing phases and elements may have used any of our builds. Put on one zero, their energies agreed within 0.13 meV per atom in nine of ten, but about one magnetic run in fifty ended in another state."}, "notes": ["The values with spin–orbit coupling rest on a further run, with no atom moved. All the others leave it out.", "The hull is built from a list of measured and predicted phases of these elements, in the same method. Most of those were relaxed by a learned potential and then loosely by DFT, which in a few left the potential's cell as it was.", "In our tests the cohesive energies of 22 transition metals missed by 0.4 eV per atom on average, and a compound carries its elements' errors in proportion.", "A label such as O1 counts that element's sites, in the structure's order.", "The formation energy is relative to bcc Ba, fcc Cu, rhombohedral Sb and O₂ molecules.", "Our list of phases has no other structure of this formula, so none was compared."], "caution": "Some of these results are doubtful; see the notes after them.", "structure": {"cell": {"a": 5.537, "c": 8.876}, "sites": [["Ba", "4d", 0, 0.5, 0.25], ["Cu", "2a", 0, 0, 0], ["Sb", "2b", 0, 0, 0.5], ["O", "4e", 0, 0, 0.2834], ["O", "8h", 0.2403, 0.2403, 0]], "relaxed_in": "r²SCAN", "before_relaxation": {"source": "a calculated one from the Alexandria database", "space_group": "C2/m", "cell": {"a": 11.048, "b": 5.547, "c": 5.54, "beta": 119.9}, "sites": [["Ba", "4i", 0.2498, 0, 0.7655], ["Cu", "2a", 0, 0, 0], ["Sb", "2d", 0, 0.5, 0.5], ["O", "4i", 0.2968, 0, 0.3336], ["O", "8j", 0.0338, 0.2401, 0.795]]}}, "values": {"formation_energy_eV_per_atom": -2.009, "energy_above_hull_meV_per_atom": 51, "cohesive_energy_eV_per_atom": 4.77, "band_gap_eV": 0.0, "states_at_fermi_level_per_eV_per_atom": 0.07, "unenhanced_sommerfeld_coefficient_mJ_per_K2_per_mol_of_atoms": 0.17, "density_g_per_cm3": 6.79, "volume_Å3_per_atom": 13.61, "magnetic_order": "none", "formation_energy_with_spin_orbit_eV_per_atom": -2.006, "band_gap_with_spin_orbit_eV": 0.0, "states_at_fermi_level_with_spin_orbit_per_eV_per_atom": 0.07, "dimensions_of_bonding": 3, "is_polar": false, "nearest_neighbours_Å": {"Cu–O": 1.88, "Sb–O": 1.92, "Ba–O": 2.78}, "neighbours": {"Ba": "12 O (4 at 2.78 and 8 at 2.96 Å) [BaO₁₂ cuboctahedron]", "Cu": "6 O (4 at 1.88 and 2 at 2.52 Å) [CuO₄ square]", "Sb": "6 O (2 at 1.92 and 4 at 2.03 Å) [SbO₆ octahedron]", "O1": "1 Sb at 1.92 Å, 1 Cu at 2.52 Å and 4 Ba at 2.78 Å", "O2": "1 Cu at 1.88 Å, 1 Sb at 2.03 Å (Cu–O–Sb 180°) and 4 Ba at 2.96 Å"}, "shortest_distances_of_other_pairs_Å": {"Ba–Cu": 3.55, "Ba–Sb": 3.55, "Ba–Ba": 3.92, "Cu–Sb": 3.92}, "lowest_mixture_of_other_formulas": [{"formula": "Ba4Sb2O9", "space_group": "P6_3/m", "share_of_atoms": 0.5, "formation_energy_eV_per_atom": -2.485, "structure_is_by_analogy": true}, {"formula": "BaCu2O4", "space_group": "Cmmm", "share_of_atoms": 0.35, "formation_energy_eV_per_atom": -1.446, "structure_is_from": "our own calculations"}, {"formula": "BaSb2O6", "space_group": "P-31m", "share_of_atoms": 0.15, "formation_energy_eV_per_atom": -2.075, "structure_is_from": "the Materials Project"}], "energy_above_that_mixture_meV_per_atom": 51}, "notes_on_the_results": {"notes": ["DFT reaches this structure both by itself and after a learned potential has taken the relaxation's first steps. No distortion of lower symmetry was looked for, except any that an order of spins or orbitals brings, so the crystal may be unstable against one.", "The states at the Fermi level are averaged over about 0.1 eV. Its bands overlap so little that this average may be what gives it most of them, so they and the Sommerfeld coefficient are only rough.", "The crystal's relaxation began in space group C2/m with 10 atoms in the primitive cell, and ended within 0.03 Å of the higher symmetry of space group I4/mmm.", "Through its 12 O, Ba shares faces with 6 Ba, 4 Cu and 4 Sb, and corners with 12 Ba. Through its 6 O, Cu shares faces with 8 Ba, and corners with 6 Sb. Through its 6 O, Sb shares faces with 8 Ba, and corners with 6 Cu.", "No lower state came from starting with parallel or opposed spins.", "Any gap is under 0.05 eV, as the valence and conduction bands touch or nearly do. They are at most 0.04 eV apart.", "With spin–orbit coupling any gap is at most 0.05 eV.", "Its bands, in r²SCAN, touch or overlap only slightly, and that functional can close a real gap."]}, "run_times": {"relaxation_and_ground_state": ["The learned potential PET-MAD, first guess at the structure, which DFT may not use (10 atoms): 13 s on 4 vCPUs (AMD EPYC).", "r²SCAN single point, 8 runs (10 atoms): from 10 s (200 k-points, light settings) to 20 s (200 k-points, spin-polarised, light settings) on 4 vCPUs (AMD EPYC), summing to 2.1 min.", "r²SCAN single point, 2 runs (20 atoms, spin-polarised, light settings): 7 s (100 k-points) and 16 s (108 k-points) on 16 vCPUs (AMD EPYC).", "r²SCAN relaxation, 4 runs (10 atoms): from 6 s (128 k-points, 2 steps) to 16 s (256 k-points, 8 steps) on 16 vCPUs (AMD EPYC), summing to 41 s.", "r²SCAN relaxation, 2 runs (10 atoms, 7 steps): 16 s (64 k-points) and 17 s (4×4×4 k-mesh) on 4 vCPUs (AMD EPYC).", "r²SCAN single point with band energies, 2 runs (10 atoms, 300 k-points): 12 s (bands at 419 k-points) and 32 s (bands at 1,515 k-points) on 16 vCPUs (AMD EPYC).", "r²SCAN single point with band energies (10 atoms, 300 k-points, bands at 44 k-points): 26 s on 4 vCPUs (AMD EPYC).", "r²SCAN single point with density of states (10 atoms, 128 k-points, 1,024-point k-mesh for the density of states): 11 s on 16 vCPUs (AMD EPYC).", "r²SCAN+SOC single point with density of states (10 atoms, 128 k-points, 1,024-point k-mesh for the density of states): 96 s on 16 vCPUs (AMD EPYC).", "r²SCAN+SOC single point with band energies (10 atoms, 128 k-points, bands at 12 k-points): 16 s on 16 vCPUs (AMD EPYC).", "Together these used 75 vCPU-minutes."]}}